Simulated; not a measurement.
{"formula": "ScV2Al20", "space_group": "Fd-3m", "property": "dilute substitutional solute", "of": {"solute": "Fe"}, "method": {"name": "r²SCAN supercell, relaxed in a fixed cell and corrected for its strain", "program": "dft", "known_error": "In pure non-magnetic metals, plain r²SCAN missed 22 measured heats of solution by 0.13 eV on average and up to 0.5, 32 changes of volume by 0.6 Å³ and up to 3.8, with transition metals' the worst, and 18 bindings with a vacancy by 0.07 eV and up to 0.2, and all three heats at saturation were 0.3 to 0.7 eV too high; no compound was checked."}, "notes": ["One atom of Fe took the place of one of Al or V or Sc in a supercell of 92 atoms that repeats every 10.1 Å, and the atoms were relaxed in the fixed cell. Each of five unlike sites was calculated.", "An element's sites are numbered in the order in which the structure lists them."], "caution": "Some of these results are doubtful; see the notes after them.", "values": {"replaces": "Al", "site": ["Al", "96g", 0.0594, 0.0594, 0.3244], "heat_of_solution_from_its_element_eV": -0.41, "chemical_potential_of_the_replaced_atom_for_that_heat_from_its_element_eV": 0.0, "heat_of_solution_at_saturation_eV": 0.53, "change_of_volume_Å3_per_solute_atom": -6.2, "solute_moment_μB": 2.2}, "structure": {"origin_choice": 2, "cell": {"a": 14.323}, "sites": [["Sc", "8a", 0.125, 0.125, 0.125], ["V", "16d", 0.5, 0.5, 0.5], ["Al", "16c", 0, 0, 0], ["Al", "48f", 0.4862, 0.125, 0.125], ["Al", "96g", 0.0594, 0.0594, 0.3244]], "relaxed_in": "r²SCAN", "starting_structure": "a measured one from the Crystallography Open Database"}, "ground_state": {"method": "r²SCAN", "program": "dft", "energy_above_hull_meV_per_atom": 17, "magnetic_order": "none"}, "notes_on_the_results": {"notes": ["Those differ slightly, which adds to the error of any difference between the runs, and can by itself fail a check.", "Its heat of solution on Al3 is −0.41 eV, counted from ferromagnetic bcc Fe (space group Im-3m), so dissolving it gives off heat. That is for the growth of the host that favours the solute most, with a chemical potential, counted from the element at 0 K, of 0.00 eV for Al, in equilibrium with elemental Al. The heat would be −0.36 eV on Al2, −0.08 eV on V, −0.03 eV on Al1 and 0.65 eV on Sc, in the growth that favours each. At saturation the heat on Al3 is 0.53 eV, with chemical potentials, counted from the elements at 0 K, of −0.94 eV for Fe and 0.00 eV for Al, in equilibrium with elemental Al and solid Fe₄Al₁₃ from the Materials Project. The higher the heat at saturation, the less dissolves. r²SCAN puts the magnetic metal Fe too low in energy beside many of its compounds, so a heat that is counted from it may be some tenths of an eV too high, above all where the solute loses its moment.", "With the Fe on Al3, relaxing moves the nearest atoms: 10 Al by 0.11 Å inwards on average; 1 V by 0.06 Å outwards; 1 Sc by 0.05 Å outwards. The Fe ends 0.03 Å off the site, and as nearest neighbours has 10 Al at 2.55 to 2.89 Å, 1 V at 2.87 Å and 1 Sc at 3.17 Å. By the cell's stress and the host's bulk modulus, each atom of Fe would shrink the crystal by 6.2 Å³, or 39% of a mean atom's volume. The Fe has a moment of 2.23 μB. A real solute's may fluctuate or be screened, which this calculation can't show, and its size and heat depend on it. The cell has a net moment of 1.70 μB, along the solute's. The host's largest moments, up to 0.29 μB, are on 1 V at 2.8 Å from the solute's site.", "On Al2 the Fe would change the volume by −5.1 Å³, has a moment of 2.31 μB, and has 2 V at 2.59 Å and 10 Al at 2.60 to 2.72 Å. On V it would change the volume by −3.1 Å³, has a moment of 2.07 μB, and has 12 Al at 2.51 to 2.80 Å. On Al1 it would change the volume by −4.8 Å³, has a moment of 2.94 μB, and has 12 Al at 3.00 Å and 2 Sc at 3.15 Å. On Sc it would change the volume by +3.0 Å³, ends 1.07 Å off the site, has a moment of 2.36 μB, and has 6 Al at 2.39 to 2.75 Å.", "No site between the atoms was calculated. Each cell was relaxed again after the Fe had been pushed 0.3 Å off its place, so that no symmetry could hold it. That lowered the cell's energy by 0.75 eV for the lone Fe on Sc, and the results above are for that form. A lower form may still have been missed. Zero-point motion and the entropy of vibrations are left out."]}, "run_times": {"this_property": ["Choice of a supercell: 2 s on 16 vCPUs (AMD EPYC).", "r²SCAN single point, 13 runs: from 14 s (46 atoms, 192 k-points) to 7.2 min (92 atoms, 96 k-points, spin-polarised) on 16 vCPUs, summing to 30 min.", "r²SCAN relaxation in a fixed cell, 20 runs (92 atoms, 18 k-points): from 22 s (3 steps) to 7.4 min (spin-polarised, 11 steps) on 16 vCPUs, summing to 30 min.", "r²SCAN single point (92 atoms, 18 k-points, spin-polarised): 3.8 min on 16 vCPUs (AMD EPYC).", "r²SCAN single point (92 atoms, 96 k-points, spin-polarised): 39 min on 32 vCPUs (AMD EPYC).", "r²SCAN relaxation in a fixed cell (92 atoms, 18 k-points, spin-polarised, 3 steps): 6.0 min on 16 vCPUs (AMD EPYC).", "r²SCAN single point, with its SCF unconverged (92 atoms, 96 k-points, spin-polarised): 34 min on 16 vCPUs (AMD EPYC).", "Together these used 49 vCPU-hours.", "Its runs, timed or not, include those on the perfect crystal, but not any shared ones behind its elements' energies and its competing phases."]}}